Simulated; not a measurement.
{"subject": "Diffusion of one Bi adatom on Nb(100)", "series": ["Adatoms on Nb(100), in which the adatom changes", "Bi adatoms on metals' bcc (100) faces, in which the substrate's metal changes"], "substrate": "The cell has Nb₉₆ and one adatom, in 13.17 × 13.17 Å at 90°, and is 23.7 Å high. It was cut from the bcc crystal (a = 3.294 Å in r²SCAN+rVV10), and its lowest 32 atoms are held. The clean slab was relaxed in each semilocal method, also from one random shake, which found nothing lower by over 0.02 eV. No other reconstruction was tried, whatever the real face does.", "method": {"r²SCAN+rVV10": "Plane-wave PAW in the DFT code, with a cutoff of 450 eV (the middle of a smooth one), 3 × 3 k-points centred on Γ, Gaussian smearing of 0.15 eV extrapolated to zero, and a dipole correction. Sites and saddles were run without spin, unless a test of each found a lower magnetic state. Each site and saddle is converged to 0.03 eV/Å on DFT's own forces, and each saddle's DFT curvature along its path is negative or nearly zero, unless a doubt says otherwise. Forces had an SCF tolerance of 1e-6 eV an atom, which is looser than the default. Each energy had the default, and the program's search for lower electronic states.", "PBEsol": "Converged in the same way at its own lattice constant (-0.7%), with a cutoff of 420 eV. Its points began at r²SCAN+rVV10's, and it had no search of its own for other sites or paths.", "RPBE": "Converged in the same way at its own lattice constant (+1.1%), with a cutoff of 420 eV. Its points began at r²SCAN+rVV10's, and it had no search of its own for other sites or paths.", "search": "The learned potential PET-MAD-S v1.6.0, corrected to this case's 20 r²SCAN+rVV10 points, proposed the structures. From 5 unlike places it found 1 site and traced 2 paths between sites, and 2 exchanges with one surface atom, of which DFT followed the lowest if it came within about 0.6 eV of the hops. Every energy here is DFT's, but which sites a saddle joins, and the stability of each point in other directions, rest on that corrected potential.", "left_out": "The energies have no zero-point or thermal part, and no spin–orbit coupling. The cell is neutral, and the surface has no defects but those named."}, "known_errors": ["Against 87 measured barriers on flat faces, mostly of metals, r²SCAN+rVV10's median error is 26% (0.08 eV), more often too high than too low, which misses our mark of 20%. Between cases that share an adatom or a substrate and differ by over 0.1 eV, it has the right order in 169 of 186 pairs, with a mean error of 47% of the mean difference. The measurements have errors too, and those of different laboratories sometimes differ severalfold. On the 67 that all three have, the median errors are 25% in r²SCAN+rVV10, 26% in PBEsol and 19% in RPBE.", "Against 26 measured adsorption energies of metal atoms, nearly all on metals, r²SCAN+rVV10's median error is 26% (0.53 eV; always guessing the measured median gives 15%), and it binds too strongly in 21. That misses our mark of 10%.", "A harder search from other starts, begun on another potential, was made for 24 random cases of this sort. It changed none of 31 barriers by over 0.03 eV, and 2 more had a value in only one of the searches. Rearranged structures are only met by chance, and it met one over 0.1 eV below the usual search's lowest in 1 of those cases. In one its lowest site was 1.6 eV (20%) higher.", "In 15 random cases on flat metals, two more layers with a finer k-mesh and more vacuum changed barriers by a mean of 0.01 eV (2% of their mean size) and at most 0.03 eV, and adsorption energies by a mean of 0.04 eV (1% or less of their mean size) and at most 0.14 eV. In 1 case the larger cell gave no barrier. In one more the two cells' lowest sites were unlike structures, 2.8 eV apart.", "In 11 random cases on flat metals, a wider cell changed barriers by a mean of 0.01 eV (3% of their mean size) and at most 0.07 eV, and adsorption energies by a mean of 0.04 eV (1% of their mean size) and at most 0.11 eV. In one more the two cells' lowest sites were unlike structures, 1.1 eV apart."], "meanings": "An adsorption energy is from the clean slab and the free atom, and is negative where the atom binds. A barrier for hopping is the highest saddle on the lowest route that was found from the adatom's lowest site to a copy of it, less that site's energy. A structure counts as rearranged, and not as a site, if an atom of the slab has left its place, or if the adatom lies over 2 Å below where it would touch the slab from above (by covalent radii). In an exchange the adatom takes a surface atom's place, and that atom becomes the adatom. Its barrier also counts from the lowest site.", "energies_eV": {"barrier for hopping, in the easiest direction": {"r²SCAN+rVV10": 1.695, "PBEsol": 1.591, "RPBE": 1.544}, "barrier for exchange with a surface atom": {"r²SCAN+rVV10": 1.952, "PBEsol": 1.753, "RPBE": 1.79}, "adsorption energy": {"r²SCAN+rVV10": -5.039, "PBEsol": -5.21, "RPBE": -4.249}, "energy after an exchange, from the adatom's lowest site": {"r²SCAN+rVV10": 1.81}}, "agreement_between_methods": ["The barrier for hopping spans 0.151 eV among these 3 methods, or 9% of their mean size.", "The adsorption energy spans 0.961 eV among these 3 methods, or 20% of their mean size.", "Of the easiest hop and exchange, the easiest hop is lower in r²SCAN+rVV10, PBEsol and RPBE.", "They agree on the sign of each energy that more than one of them gives."], "rates_per_second": {"about": "At 25, 100, 250 and 400 °C, for crossing one copy of that saddle from the site that its barrier counts from, by transition-state theory with no tunnelling or recrossing. Every method takes r²SCAN+rVV10's prefactors, which treat the adatom alone, on a held slab, as a quantum harmonic oscillator. The prefactors haven't been checked against measurements, and an error of 0.1 eV in a barrier changes a rate 49-fold at 25 °C and 5.6-fold at 400 °C.", "hopping, in the easiest direction": {"prefactor": "2.1e12, 2.1e12, 2.1e12, 2.1e12 (from vibrations of 2.5, 2.5 and 3.0 THz at the site, and 2.6 and 3.4 THz across the saddle)", "r²SCAN+rVV10": "4.6e-17, 2.7e-11, 9.7e-5, 4.2e-1", "PBEsol": "2.7e-15, 6.8e-10, 9.8e-4, 2.5e0", "RPBE": "1.7e-14, 2.9e-9, 2.8e-3, 5.7e0", "fastest_over_slowest": "3.6e2, 1.1e2, 28, 14"}, "exchange with a surface atom": {"prefactor": "2.1e12, 2.1e12, 2.1e12, 2.1e12 (assumed to be that for hopping in the easiest direction, so these rates may be tenfold off or more)", "r²SCAN+rVV10": "2.1e-21, 9.0e-15, 3.3e-7, 5.0e-3", "PBEsol": "4.9e-18, 4.4e-12, 2.7e-5, 1.6e-1", "RPBE": "1.2e-18, 1.4e-12, 1.2e-5, 8.2e-2", "fastest_over_slowest": "2.3e3, 4.9e2, 83, 31"}}, "routes_in_r²SCAN+rVV10": {"barrier for hopping, in the easiest direction": "Routes of this height span the whole plane. On the corrected potential one of them has 1 move, of 3.3 Å, and advances by (0.0, 3.3) Å.", "barrier for exchange with a surface atom": "On the corrected potential the Nb atom that is pushed out ends 5.0 Å from where the adatom was."}, "sites_and_saddles_in_r²SCAN+rVV10": {"lowest site": {"place": "a fourfold hollow", "nearest_neighbours_A": "4 Nb at 2.95, 1 Nb at 3.15", "height_over_the_clean_slab's_outermost_atom_A": 1.75, "most_displaced_atom_of_the_slab": "Nb, by 0.12 Å", "adatom's_Bader_charge_e": -0.88, "adatom's_Hirshfeld_moment_muB": 0.0, "change_in_the_work_function_eV": 0.14, "atoms_around_the_adatom_A": "Bi 0.00 0.00 0.00; Nb 1.71 1.71 -1.68; Nb -1.71 1.71 -1.68; Nb 1.71 -1.71 -1.68; Nb -1.71 -1.71 -1.68; Nb 0.00 0.00 -3.15"}, "saddle of the hop": {"energy_over_the_lowest_site_eV": 1.695, "place": "a bridge", "nearest_neighbours_A": "2 Nb at 2.78, 2 Nb at 3.32", "height_over_the_clean_slab's_outermost_atom_A": 1.64, "most_displaced_atom_of_the_slab": "Nb, by 0.67 Å", "adatom's_Bader_charge_e": -0.68, "adatom's_Hirshfeld_moment_muB": 0.01, "cell's_moment_muB": 0.95, "change_in_the_work_function_eV": 0.18, "adatom's_rough_share_of_the_motion_along_the_path": 0.91, "atoms_around_the_adatom_A": "Bi 0.00 0.00 0.00; Nb -2.31 0.00 -1.55; Nb 2.31 0.00 -1.55; Nb 0.00 -1.57 -2.92; Nb 0.00 1.57 -2.92; Nb -1.68 -3.17 -1.62; Nb 1.68 3.17 -1.62; Nb 1.68 -3.17 -1.62; Nb -1.68 3.17 -1.62"}, "saddle of the exchange": {"energy_over_the_lowest_site_eV": 1.952, "nearest_neighbours_A": "2 Nb at 2.91, 2 Nb at 3.11, 1 Nb at 3.17, 1 Nb at 3.18", "height_over_the_clean_slab's_outermost_atom_A": 0.81, "most_displaced_atom_of_the_slab": "Nb, by 2.66 Å, with its neighbours 1 Nb at 2.56, 1 Nb at 2.57, 1 Nb at 2.69, 1 Nb at 2.79, 1 Bi at 2.91 Å", "adatom's_Bader_charge_e": -0.73, "adatom's_Hirshfeld_moment_muB": 0.0, "change_in_the_work_function_eV": 0.05, "adatom's_rough_share_of_the_motion_along_the_path": 0.48, "atoms_around_the_adatom_A": "Bi 0.00 0.00 0.00; Nb 1.29 1.29 -2.26; Nb -2.03 -2.03 0.48; Nb -0.38 2.99 -0.77; Nb 2.99 -0.38 -0.77; Nb -2.01 1.20 -2.15; Nb 1.20 -2.01 -2.15; Nb -2.07 -2.07 -2.31; Nb -0.37 -0.37 -3.86; Nb -3.87 -0.62 -0.63; Nb -0.62 -3.87 -0.63; Nb 2.87 2.87 -0.89"}, "end of the exchange": {"energy_over_the_lowest_site_eV": 1.81, "nearest_neighbours_A": "1 Nb at 2.93, 1 Nb at 2.99, 2 Nb at 3.05, 1 Nb at 3.12, 2 Nb at 3.31, 2 Nb at 3.41", "height_over_the_clean_slab's_outermost_atom_A": 0.54, "most_displaced_atom_of_the_slab": "Nb, by 3.09 Å, with its neighbours 2 Nb at 2.55, 1 Nb at 2.56, 1 Bi at 2.93, 1 Nb at 3.02 Å", "place": "in the place of the atom that it pushed out", "adatom's_Bader_charge_e": -0.69, "adatom's_Hirshfeld_moment_muB": 0.0, "change_in_the_work_function_eV": -0.02, "atoms_around_the_adatom_A": "Bi 0.00 0.00 0.00; Nb -1.94 -1.94 1.02; Nb 1.61 1.61 -1.95; Nb 1.60 -1.71 -1.96; Nb -1.71 1.60 -1.96; Nb -1.71 -1.71 -1.98; Nb -0.10 3.27 -0.50; Nb 3.27 -0.10 -0.50; Nb -0.32 -3.38 -0.32; Nb -3.38 -0.31 -0.32; Nb -0.04 -0.04 -3.56"}}, "clean_surface": {"work_function_eV": {"r²SCAN+rVV10": 3.64, "PBEsol": 3.66, "RPBE": 3.39}, "top_layer's_d_band_centre_from_the_Fermi_level_eV": {"r²SCAN+rVV10": {"Nb": 0.66}}}, "free_atom": {"moment_muB": {"r²SCAN+rVV10": 3.0, "PBEsol": 3.0, "RPBE": 3.0}}, "run_times": ["r²SCAN+rVV10 relaxation of a bulk metal in the DFT code (1 atoms): 10 s on 8 vCPUs (AMD EPYC).", "r²SCAN+rVV10 relaxation of a clean slab (96 atoms): 1,505 s on 16 vCPUs (AMD EPYC).", "search for sites and paths on the learned potential PET-MAD-S v1.6.0 (97 atoms): 463 s on 8 vCPUs (Intel Xeon).", "r²SCAN+rVV10 single points that steer the search in the DFT code, 3 runs (97 atoms): 23 to 27 s each on one H100.", "search for sites and paths on the learned potential PET-MAD-S v1.6.0, corrected to the DFT points so far, 3 runs (97 atoms): 136 to 163 s each on 8 vCPUs (Intel Xeon).", "r²SCAN+rVV10 points that settle a minimum, and its search for lower states, in the DFT code, 2 runs (97 atoms): 78 to 99 s each on one H100.", "r²SCAN+rVV10 points that settle a saddle, and its search for lower states, in the DFT code, 2 runs (97 atoms): 108 to 176 s each on one H100.", "r²SCAN+rVV10 single point of a clean slab, with the search for lower states, in the DFT code (96 atoms): 2,869 s on 16 vCPUs (Intel Xeon).", "r²SCAN+rVV10 states of a free atom in the DFT code (1 atoms): 44 s on 8 vCPUs (AMD EPYC).", "r²SCAN+rVV10 single points for the adatom's vibrations in the DFT code, 2 runs (97 atoms): 32 to 67 s each on one H100.", "PBEsol relaxation of a bulk metal in the DFT code (1 atoms): 8 s on 8 vCPUs (AMD EPYC).", "PBEsol relaxation of a clean slab, 2 runs (96 atoms): 76 to 498 s each on 16 vCPUs (Intel Xeon).", "PBEsol single point of a clean slab, with the search for lower states, in the DFT code (96 atoms): 527 s on 16 vCPUs (Intel Xeon).", "PBEsol states of a free atom in the DFT code (1 atoms): 13 s on 8 vCPUs (AMD EPYC).", "PBEsol points that settle a minimum, and its search for lower states, in the DFT code (97 atoms): 31 s on one H100.", "PBEsol points that settle a saddle, and its search for lower states, in the DFT code, 2 runs (97 atoms): 42 to 63 s each on one H100.", "RPBE relaxation of a bulk metal in the DFT code (1 atoms): 8 s on 8 vCPUs (AMD EPYC).", "RPBE relaxation of a clean slab, 2 runs (96 atoms): 34 to 669 s each on 16 vCPUs (AMD EPYC).", "RPBE single point of a clean slab, with the search for lower states, in the DFT code (96 atoms): 440 s on 16 vCPUs (AMD EPYC).", "RPBE states of a free atom in the DFT code (1 atoms): 14 s on 8 vCPUs (AMD EPYC).", "RPBE points that settle a minimum, and its search for lower states, in the DFT code (97 atoms): 59 s on one H100.", "RPBE points that settle a saddle, and its search for lower states, in the DFT code, 2 runs (97 atoms): 65 s each on one H100."]}